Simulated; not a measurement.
{"formula": "Tl2GaF5", "space_group": "Cmcm", "property": "band gap", "method": {"name": "HSE06, without phonons or spin–orbit coupling, but for the values that name the coupling", "program": "dft", "known_error": "In our tests on ten halides of Tl or Pb, HSE06 without spin–orbit coupling missed the measured gap by 0.3 eV on average, either way."}, "notes": ["The change that spin–orbit coupling makes to the gap is from HSE06 made self-consistent with it.", "In our tests on five halides of Tl or Pb, HSE06's gap with the coupling was 0.4 to 1.0 eV narrower than the measured one.", "Coordinates of k are in the reciprocal axes of the conventional cell."], "structure": {"cell": {"a": 8.872, "b": 8.804, "c": 7.735}, "sites": [["Tl", "8g", 0.2491, 0.2603, 0.25], ["Ga", "4a", 0, 0, 0], ["F", "4c", 0, 0.0317, 0.25], ["F", "8e", 0.211, 0, 0], ["F", "8f", 0, 0.2106, 0.5332]], "relaxed_in": "r²SCAN", "starting_structure": "a guess, made by putting other elements into another crystal's structure, and relaxing or resizing it with learned potentials"}, "values": {"band_gap_eV": 5.19, "gap_type": "indirect", "valence_top_at": "Γ", "conduction_bottom_at": "zone-boundary point k = (1, 0, 0)", "least_direct_gap_eV": 5.26, "least_direct_gap_at": "Γ", "band_gap_with_spin_orbit_eV": 5.03, "gap_type_with_spin_orbit": "direct, or nearly so", "least_direct_gap_with_spin_orbit_eV": 5.03}, "ground_state": {"method": "r²SCAN", "program": "dft", "energy_above_hull_meV_per_atom": 12, "band_gap_eV": 4.5, "band_gap_with_spin_orbit_eV": 4.34, "magnetic_order": "none"}, "run_times": {"this_property": ["HSE06 single point with band energies, 2 runs (16 atoms, 3×3×3 k-mesh): 16 s (bands at 1 k-point) and 30 s (bands at 5 k-points) on 16 vCPUs (Intel Xeon).", "HSE06+SOC single point with band energies (16 atoms, 3×3×3 k-mesh, bands at 1 k-point): 1.8 min on 32 vCPUs (Intel Xeon).", "Together these used 68 vCPU-minutes."]}}